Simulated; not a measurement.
{"formula": "Li4MnH6", "space_group": "Im-3m", "property": "magnetic ground state among collinear orders", "method": {"name": "r²SCAN", "program": "dft", "known_error": "On insulators without a U in our tests, it told rightly whether a magnet has a net moment or is an antiferromagnet in 124 of 135, missed measured ordered moments by 0.4 μB on average, and gave an order to 9 of 22 that really have none. Its competing phases and elements may have used any of our builds. Put on one zero, their energies agreed within 0.13 meV per atom in nine of ten, but about one magnetic run in fifty ended in another state."}, "notes": ["The moments are spins alone, and a site's is that within a sphere whose radius is about 0.4 of its atom's shortest bond."], "caution": "Some of these results are doubtful; see the notes after them.", "structure": {"cell": {"a": 5.844}, "sites": [["Li", "8c", 0.25, 0.25, 0.25], ["Mn", "2a", 0, 0, 0], ["H", "12e", 0.283, 0, 0]], "relaxed_in": "r²SCAN", "starting_structure": "a calculated one, made by putting other elements into a structure from the Materials Project or the Crystallography Open Database and relaxing it with the learned potential PET-OMat"}, "values": {"magnetic_order": "antiferromagnetic", "kind_of_order_is_decided_in_this_method": false, "net_moment_μB_per_formula_unit": 0.0, "site_moments_μB": {"Mn": [0.76, -0.76]}, "list_of_orders_from_another_structure_or_filling": [{"order": "the ground state's order (spins opposed in half of the Mn–Mn pairs at 5.06 Å and 2/3 at 5.84 Å)", "energy_meV_per_magnetic_atom": -266}, {"order": "parallel spins", "energy_meV_per_magnetic_atom": 0}, {"order": "spins opposed in half of the Mn–Mn pairs at 5.06 Å and all at 5.84 Å", "energy_meV_per_magnetic_atom": 34}, {"order": "spins opposed in all of the Mn–Mn pairs at 5.06 Å and none at 5.84 Å", "energy_meV_per_magnetic_atom": 42}]}, "ground_state": {"method": "r²SCAN", "program": "dft", "energy_above_hull_meV_per_atom": 43}, "notes_on_the_results": {"notes": ["By their coarse meshes of k-points, the list's energies can be several meV off.", "The magnetic order is undecided, since the lowest states are too close to rank with confidence. One of them has a net moment of 1.0 μB per formula unit, and the values are for another. Spins are opposed in half of the Mn–Mn pairs at 5.06 Å and in 2/3 at 5.84 Å. The spins form alternating (110) layers, 4.1 Å apart.", "This is the lowest state found from eight collinear starts. The list's distances and energies, per Mn, are from rougher runs with fewer k-points, on the structure to which parallel spins first relaxed. With the two compared states relaxed and with the full k-points, this state lies 0.8 meV per Mn below parallel spins. The gap depends on the order: in r²SCAN and on the same k-points, another state, with a net moment of 1.0 μB per formula unit, has a gap that is 0.11 eV narrower. The list leaves out the state without moments, which lies at +356. In the list, the states at 0, +34 and +42 are metals.", "Parallel spins gain 284 meV per Mn by a distortion that changes the crystal's symmetry, to which an opposed order led, and the comparison allows for that.", "In its magnetic order, a distortion strains the crystal by up to 1.3% and shifts atoms by up to 0.04 Å, which is averaged out in the structure that is given.", "The list is from before parallel spins gained 284 meV per Mn, so its differences hold much of that gain, and aren't couplings of the spins.", "Without a U, the gap in r²SCAN of a compound with moments on an open d shell can be several times too narrow."]}}